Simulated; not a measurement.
{"formula": "C13H13CuN3O3", "space_group": "P2_1", "property": "electric field gradients and quadrupole couplings", "method": {"name": "r²SCAN+rVV10", "program": "dft", "known_error": "In our tests on 74 crystals, none a known magnet or with a U, 83 quadrupole couplings lay typically 10% from the measured ones, but small ones can be far off, and in four salts with nearly degenerate d orbitals Fe's Mössbauer splittings were mostly 1.6 to 3 times too large."}, "notes": ["The gradients are for atoms at rest. Vzz is the tensor's principal value of largest size. A coupling is the size of eQVzz/h, for the isotope's tabulated quadrupole moment Q (Stone, IAEA, INDC(NDS)-0833, 2021). A site's number counts its element's sites in the structure's order.", "The gradients are those of the magnetic state, whose order, uneven filling of the orbitals or slight distortion can give a site a gradient or an asymmetry that the structure's symmetry forbids. Where it makes a site's atoms differ, the largest is given. An NQR line leaves out the hyperfine field of that order, which would split it.", "Our tests had no ²H, and no ¹⁴N in a molecule. Where water or a CH₃, NH₃ or NH₄ group turns, a measured coupling is an average, and can be far smaller.", "The remaining notes are on the crystal's structure and ground state.", "r²SCAN makes azides too stable beside N₂. So an azide can seem stable though the real one would release energy by giving off N₂.", "r²SCAN binds monovalent Cu in oxides too weakly against divalent Cu and the metal, by about 0.1 eV for each Cu atom in our test against measurement. So it makes Cu₂O unstable against CuO and Cu, though the real one is stable.", "Without a U, the gap in r²SCAN+rVV10 of a compound with moments on an open d shell can be several times too narrow.", "r²SCAN+rVV10 can choose the wrong magnetic order, or give one to a crystal that really has none."], "caution": "Some of these results are doubtful; see the notes after them.", "values": {"sites": {"N1": {"Vzz_1e21_V_per_m2": -2.36, "asymmetry": 0.29, "isotope": "14N", "quadrupole_coupling_size_MHz": 1.17, "highest_NQR_line_MHz": 0.961}, "N2": {"Vzz_1e21_V_per_m2": -0.77, "asymmetry": 0.23, "isotope": "14N", "quadrupole_coupling_size_MHz": 0.38, "highest_NQR_line_MHz": 0.307}, "N3": {"Vzz_1e21_V_per_m2": 6.93, "asymmetry": 0.36, "isotope": "14N", "quadrupole_coupling_size_MHz": 3.42, "highest_NQR_line_MHz": 2.88}, "H1": {"Vzz_1e21_V_per_m2": 2.76, "asymmetry": 0.03, "isotope": "2H", "quadrupole_coupling_size_MHz": 0.191, "highest_NQR_line_MHz": 0.145}, "H2": {"Vzz_1e21_V_per_m2": 2.83, "asymmetry": 0.03, "isotope": "2H", "quadrupole_coupling_size_MHz": 0.195, "highest_NQR_line_MHz": 0.148}, "H3": {"Vzz_1e21_V_per_m2": 2.85, "asymmetry": 0.07, "isotope": "2H", "quadrupole_coupling_size_MHz": 0.197, "highest_NQR_line_MHz": 0.151}, "H4": {"Vzz_1e21_V_per_m2": 2.87, "asymmetry": 0.06, "isotope": "2H", "quadrupole_coupling_size_MHz": 0.199, "highest_NQR_line_MHz": 0.152}, "H5": {"Vzz_1e21_V_per_m2": 2.63, "asymmetry": 0.08, "isotope": "2H", "quadrupole_coupling_size_MHz": 0.182, "highest_NQR_line_MHz": 0.14}, "H6": {"Vzz_1e21_V_per_m2": 2.93, "asymmetry": 0.06, "isotope": "2H", "quadrupole_coupling_size_MHz": 0.203, "highest_NQR_line_MHz": 0.155}, "H7": {"Vzz_1e21_V_per_m2": 3.67, "asymmetry": 0.15, "isotope": "2H", "quadrupole_coupling_size_MHz": 0.254, "highest_NQR_line_MHz": 0.2}, "H8": {"Vzz_1e21_V_per_m2": 2.79, "asymmetry": 0.02, "isotope": "2H", "quadrupole_coupling_size_MHz": 0.193, "highest_NQR_line_MHz": 0.146}, "H9": {"Vzz_1e21_V_per_m2": 2.84, "asymmetry": 0.05, "isotope": "2H", "quadrupole_coupling_size_MHz": 0.196, "highest_NQR_line_MHz": 0.149}, "H10": {"Vzz_1e21_V_per_m2": 2.88, "asymmetry": 0.06, "isotope": "2H", "quadrupole_coupling_size_MHz": 0.199, "highest_NQR_line_MHz": 0.152}, "H11": {"Vzz_1e21_V_per_m2": 2.71, "asymmetry": 0.08, "isotope": "2H", "quadrupole_coupling_size_MHz": 0.187, "highest_NQR_line_MHz": 0.144}, "H12": {"Vzz_1e21_V_per_m2": 2.84, "asymmetry": 0.06, "isotope": "2H", "quadrupole_coupling_size_MHz": 0.196, "highest_NQR_line_MHz": 0.15}, "H13": {"Vzz_1e21_V_per_m2": 2.86, "asymmetry": 0.05, "isotope": "2H", "quadrupole_coupling_size_MHz": 0.198, "highest_NQR_line_MHz": 0.151}, "Cu": {"Vzz_1e21_V_per_m2": -14.0, "asymmetry": 0.22, "Vzz_axis": "at 85° to its shortest bond (to O)", "isotope": "63Cu", "quadrupole_coupling_size_MHz": 74.3, "highest_NQR_line_MHz": 37.4}, "C1": {"Vzz_1e21_V_per_m2": 0.5, "asymmetry": 0.88}, "C2": {"Vzz_1e21_V_per_m2": 2.83, "asymmetry": 0.26}, "C3": {"Vzz_1e21_V_per_m2": 2.85, "asymmetry": 0.29}, "C4": {"Vzz_1e21_V_per_m2": 3.02, "asymmetry": 0.18}, "C5": {"Vzz_1e21_V_per_m2": 4.19, "asymmetry": 0.19}, "C6": {"Vzz_1e21_V_per_m2": 3.0, "asymmetry": 0.09}, "C7": {"Vzz_1e21_V_per_m2": 3.16, "asymmetry": 0.23}, "C8": {"Vzz_1e21_V_per_m2": 2.99, "asymmetry": 0.16}, "C9": {"Vzz_1e21_V_per_m2": 2.81, "asymmetry": 0.08}, "C10": {"Vzz_1e21_V_per_m2": 2.32, "asymmetry": 0.58}, "C11": {"Vzz_1e21_V_per_m2": 3.08, "asymmetry": 0.24}, "C12": {"Vzz_1e21_V_per_m2": 3.11, "asymmetry": 0.14}, "C13": {"Vzz_1e21_V_per_m2": 3.56, "asymmetry": 0.51}, "O1": {"Vzz_1e21_V_per_m2": -16.1, "asymmetry": 0.87, "isotope": "17O", "quadrupole_coupling_size_MHz": 9.94, "highest_NQR_line_MHz": 2.69}, "O2": {"Vzz_1e21_V_per_m2": -10.7, "asymmetry": 0.98, "isotope": "17O", "quadrupole_coupling_size_MHz": 6.63, "highest_NQR_line_MHz": 1.76}, "O3": {"Vzz_1e21_V_per_m2": 10.5, "asymmetry": 0.94, "isotope": "17O", "quadrupole_coupling_size_MHz": 6.51, "highest_NQR_line_MHz": 1.74}}}, "structure": {"cell": {"a": 7.534, "b": 6.148, "c": 14.451, "beta": 104.49}, "sites": [["N", "2a", 0.0579, 0, 0.028], ["N", "2a", 0.1893, 0.9979, 0.0018], ["N", "2a", 0.3245, 0.9958, 0.9719], ["H", "2a", 0.0005, 0.7023, 0.7876], ["H", "2a", 0.0954, 0.6806, 0.6881], ["H", "2a", 0.1113, 0.6723, 0.5169], ["H", "2a", 0.1174, 0.834, 0.3616], ["H", "2a", 0.1534, 0.336, 0.7848], ["H", "2a", 0.1874, 0.3659, 0.6313], ["H", "2a", 0.1617, 0.4944, 0.9322], ["H", "2a", 0.2114, 0.8316, 0.7898], ["H", "2a", 0.2139, 0.8158, 0.2098], ["H", "2a", 0.3416, 0.0379, 0.5912], ["H", "2a", 0.3641, 0.4705, 0.7915], ["H", "2a", 0.4251, 0.0131, 0.4369], ["H", "2a", 0.4303, 0.1761, 0.2808], ["Cu", "2a", 0.494, 0.7397, 0.9974], ["C", "2a", 0.1291, 0.6865, 0.7661], ["C", "2a", 0.1784, 0.5274, 0.4994], ["C", "2a", 0.1857, 0.6905, 0.3438], ["C", "2a", 0.221, 0.3574, 0.5628], ["C", "2a", 0.2322, 0.4844, 0.8093], ["C", "2a", 0.2232, 0.5171, 0.4102], ["C", "2a", 0.2395, 0.6815, 0.2601], ["C", "2a", 0.3088, 0.1699, 0.5401], ["C", "2a", 0.314, 0.3278, 0.3873], ["C", "2a", 0.3289, 0.494, 0.2372], ["C", "2a", 0.3552, 0.1557, 0.4542], ["C", "2a", 0.3628, 0.3198, 0.2991], ["C", "2a", 0.3889, 0.4889, 0.1464], ["O", "2a", 0.2754, 0.4904, 0.9118], ["O", "2a", 0.4023, 0.6709, 0.1081], ["O", "2a", 0.4211, 0.3044, 0.1157]], "relaxed_in": "r²SCAN+rVV10", "starting_structure": "a measured one from the Crystallography Open Database"}, "ground_state": {"method": "r²SCAN+rVV10", "program": "dft", "energy_above_hull_meV_per_atom": 249, "magnetic_order": "ferromagnetic", "kind_of_order_is_decided_in_this_method": false}, "notes_on_the_results": {"notes": ["By Löwdin's projections, Cu's d orbitals hold 9.31 electrons, and dxy + dx²−y² − (dxz + dyz)/2 − dz² is −0.58, with z along the axis of Vzz. These counts move charge from anions to cations, so they compare only between sites with like neighbours, and to about 0.03 electron. A positive imbalance makes Vzz more positive, but uneven p orbitals, which aren't counted, often outweigh it.", "Where the asymmetry is near 1, Vzz's sign and axis say little.", "The remaining notes are on the crystal's structure and ground state.", "Its volume ends 7% smaller than in the measured structure from which it began. The calculation leaves out thermal and zero-point expansion.", "The magnetic order is undecided, since the lowest states are too close to rank with confidence.", "The gap depends on the order: in r²SCAN+rVV10 and on the same k-points, another state, with opposed spins and no net moment, has a gap that is 0.13 eV wider."]}, "run_times": {"this_property": ["r²SCAN+rVV10 single point with electric field gradients (66 atoms, 64 k-points, spin-polarised): 1.7 min on 16 vCPUs (AMD EPYC).", "r²SCAN+rVV10 single point (66 atoms, 64 k-points, spin-polarised): 2.6 min on 16 vCPUs (AMD EPYC).", "Together these used 70 vCPU-minutes."]}}